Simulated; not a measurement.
{"formula": "Cs2TlTiBr6", "space_group": "P-1", "property": "magnetic ground state among collinear orders", "method": {"name": "r²SCAN+U+rVV10 (U = 1.4 eV on Ti)", "program": "dft", "known_error": "On oxides and halides with a U in our tests, it told rightly whether a magnet has a net moment or is an antiferromagnet in 158 of 184, missed measured ordered moments by 0.3 μB on average, and gave an order to 10 of 11 that really have none. Its competing phases and elements may have used any of our builds. Put on one zero, their energies agreed within 0.13 meV per atom in nine of ten, but about one magnetic run in fifty ended in another state."}, "notes": ["The moments are spins alone, and a site's is that within a sphere whose radius is about 0.4 of its atom's shortest bond.", "The values with spin–orbit coupling rest on a further run, with no atom moved and the spins started along c. All the others leave it out.", "In our tests on five chlorides and bromides, the gap in r²SCAN with a U was up to 1.5 eV too narrow.", "A U can give moments to a compound with one d electron that really has none, as it does the metal SrVO₃, and VO₂, whose ions really pair.", "With a U, an order of the d orbitals can distort a crystal far more than it really does."], "caution": "Some of these results are doubtful; see the notes after them.", "structure": {"cell": {"a": 7.775, "b": 7.833, "c": 7.921, "alpha": 63.24, "beta": 62.91, "gamma": 62.86}, "sites": [["Cs", "2i", 0.2475, 0.2527, 0.247], ["Tl", "1a", 0, 0, 0], ["Ti", "1h", 0.5, 0.5, 0.5], ["Br", "2i", 0.2235, 0.7215, 0.3241], ["Br", "2i", 0.2789, 0.6699, 0.7825], ["Br", "2i", 0.3259, 0.223, 0.7027]], "relaxed_in": "r²SCAN+U+rVV10 (U = 1.4 eV on Ti)", "starting_structure": "a calculated one from the Alexandria database"}, "values": {"magnetic_order": "ferromagnetic", "kind_of_order_is_decided_in_this_method": false, "net_moment_μB_per_formula_unit": 1.0, "magnetisation_T": 0.032, "site_moments_μB": {"Ti": 0.89}, "with_spin_orbit": {"sizes_of_spin_moments_μB": {"Ti": 0.89}, "net_spin_moment_μB_per_formula_unit": 1.0}, "without_it_on_the_same_k_points": {"sizes_of_spin_moments_μB": {"Ti": 0.89}, "net_spin_moment_μB_per_formula_unit": 1.0}, "list_of_orders": [{"order": "spins opposed in none of the Ti–Ti pairs at 7.77 Å, none at 7.83 Å and all at 7.92 Å", "energy_meV_per_magnetic_atom": -0.3}, {"order": "spins opposed in all of the Ti–Ti pairs at 7.77 Å, none at 7.83 Å and none at 7.92 Å", "energy_meV_per_magnetic_atom": -0.3}, {"order": "spins opposed in none of the Ti–Ti pairs at 7.77 Å, all at 7.83 Å and none at 7.92 Å", "energy_meV_per_magnetic_atom": -0.2}, {"order": "spins opposed in all of the Ti–Ti pairs at 7.77 Å, all at 7.83 Å and all at 7.92 Å", "energy_meV_per_magnetic_atom": -0.1}, {"order": "parallel spins", "energy_meV_per_magnetic_atom": 0}]}, "ground_state": {"method": "r²SCAN+U+rVV10", "program": "dft", "energy_above_hull_meV_per_atom": 28}, "notes_on_the_results": {"notes": ["By their coarse meshes of k-points, the list's energies can be several meV off.", "The crystal's relaxation moved far from the starting structure.", "The crystal's relaxation began in space group Fm-3m with 10 atoms in the primitive cell, and didn't keep that symmetry.", "The magnetic order is undecided, since the lowest states are too close to rank with confidence. One of them has opposed spins and no net moment, and the values are for another. The spins lie 7.8 Å or more apart and hardly couple, so they would be paramagnetic at all but the lowest temperatures.", "No state is clearly lower than this one, of those found from nine collinear starts. The list's distances and energies, per Ti, are from rougher runs with fewer k-points, on the structure relaxed from parallel spins. With the full k-points, and relaxed only where that promised a gain, the best other state lies 0.3 meV per Ti lower. That is so slight that parallel spins are shown by convention. The gap depends on the order: in r²SCAN+U+rVV10 and on the same k-points, another state, with opposed spins and no net moment, has a gap that is 0.11 eV wider. The list leaves out further states, from 0.0 up.", "The electrons with a U may settle in several states, and this is the lowest that a search found in this cell. The orbitals with a U have less symmetry than the starting structure, and the atoms were free to follow. A run that starts from free atoms' orbitals, with high parallel spins, ends instead in a metal. That lies 62 meV per atom above the lowest state that a search of the orbitals finds, with both on a starting guess that a learned potential had relaxed and DFT hadn't."]}}